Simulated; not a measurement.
{"formula": "CuNbO3", "space_group": "P2_1/c", "property": "point defect", "of": {"defect": "N on O's site", "site": ["O", "4e", 0.0527, 0.0646, 0.8079]}, "method": {"name": "r²SCAN supercell at one k-point, searched from several starting structures in PBEsol, relaxed in VASP, given its energies by single points in our DFT code, corrected for its size, and set against HSE06's band edges", "program": "VASP 6.6.1 for the supercells' structures, with our DFT code for their energies, our DFT code for the band edges and the permittivity, our DFT code for the search for higher spins, and pydefect 0.10.1 for the correction", "known_error": "Twenty-four acceptors' levels were 0.26 eV from measured ones on average, and mostly too deep; formation energies were 0.5 eV off for Schottky and Frenkel pairs, nearly all in halides, and a like calculation of neutral oxygen vacancies was 0.8 eV off. All those tests but the oxygen vacancies' had VASP's energies for the supercells, and not our DFT code's. For those energies the cells weren't relaxed again in our DFT code, which would usually change the energies only slightly."}, "notes": ["Only the nearest neighbours are listed, so longer bonds may be left out.", "The remaining notes are on the crystal's structure and ground state.", "A real form can lie above another if it is made at high pressure or temperature. DFT can also misrank two forms, as r²SCAN puts rutile above anatase, and hcp Co above bcc.", "r²SCAN binds monovalent Cu in oxides too weakly against divalent Cu and the metal, by about 0.1 eV for each Cu atom in our test against measurement. So it makes Cu₂O unstable against CuO and Cu, though the real one is stable.", "r²SCAN puts Cu's and Ag's filled d levels too high, so such a compound's gap is typically 0.8 to 1.5 eV too narrow, and can close."], "caution": "Some of these results are doubtful; see the notes after them.", "values": {"host_band_gap_eV": 1.82, "stable_charges": null, "transition_levels": [{"charges": "+1/0", "above_valence_band_eV": null, "below_conduction_band_eV": null}, {"charges": "0/-1", "above_valence_band_eV": null, "below_conduction_band_eV": null}], "formation_energy_with_fermi_level_at_valence_band_top_eV": {"+1": null, "0": null, "-1": 3.95}, "formation_energy_with_fermi_level_in_mid_gap_eV": null, "growth_for_these_energies": {"favours_the_defect": "most", "chemical_potentials_from_elements_at_0_K_eV": {"N": -1.03, "O": -1.54}, "in_equilibrium_with": ["the phases into which the crystal would decompose, in its place", "elemental Cu", "N₂ gas at 1000 K and 1 bar", "solid CuO from the Materials Project"]}, "unpaired_electrons": {"+1": null, "0": 1, "-1": 0}}, "structure": {"cell": {"a": 5.65, "b": 5.115, "c": 7.685, "beta": 95.35}, "sites": [["Cu", "4e", 0.2403, 0.2303, 0.0025], ["Nb", "4e", 0.2584, 0.732, 0.2815], ["O", "4e", 0.0527, 0.0646, 0.8079], ["O", "4e", 0.247, 0.6215, 0.0056], ["O", "4e", 0.437, 0.0549, 0.1917]], "relaxed_in": "r²SCAN", "starting_structure": "a measured one from the Crystallography Open Database"}, "ground_state": {"method": "r²SCAN", "program": "our DFT code", "energy_above_hull_meV_per_atom": 73, "magnetic_order": "none"}, "notes_on_the_results": {"notes": ["Charges from +1 to −1 were calculated, in a supercell of 80 atoms whose images lie 10.2 Å apart. There, at one mean-value k-point, away from Γ, VASP relaxed twelve defect structures with PBEsol, and then, with r²SCAN, the best at each charge that the defect held. A relaxation stops, often at its first step in the second functional, once it is predicted to gain under 4 meV more in the first or 8 meV in the second, and that gain is counted. One that runs out of steps may have up to 50 meV left. The size correction (after Kumagai and Oba) uses a static permittivity of 35 to 54 by axis. Of three sites it is on the one that is lowest at a charge of −1, by 0.04 and 0.10 eV in PBEsol. Its other charges were started only there, and on another site its levels may differ. Of the six sites that O has, only three were calculated.", "Aligned by the mean electrostatic potential, HSE06's valence-band top lies 0.89 eV below r²SCAN's, and its conduction-band bottom 0.12 eV above r²SCAN's, whose gap is 0.82 eV with the supercell's settings. Unless it is said below, a deep level stays put while those edges move, so its depth changes by that edge's shift.", "The formation energies and levels are from single points in our DFT code with r²SCAN, at the same k-point, on the structures that VASP relaxed: the perfect cell's and the defect's at charges of +1, 0 and −1, and also as the trapped hole distorts it. The elements' energies are our DFT code's too, as the chemical potentials are. The structures, the spins, the orbitals that decide which states count and the relaxation that follows a capture are VASP's. So are r²SCAN's own gap and band edges above.", "At a charge of −1, it has 2 Cu at 1.89 to 2.18 Å and 2 Nb at 1.92 to 2.01 Å, where O had 2 Nb at 1.93 to 2.10 Å and 1 Cu at 1.94 Å. At a charge of 0, with one unpaired electron and 50% of the atoms' spin on two Cu, it has 3 Cu at 1.89 to 2.25 Å and 2 Nb at 1.97 to 2.11 Å, where O had 2 Nb at 1.93 to 2.10 Å and 1 Cu at 1.94 Å. At a charge of +1, it has 3 Cu at 1.87 to 2.17 Å and 2 Nb at 2.01 to 2.15 Å, where O had 2 Nb at 1.93 to 2.10 Å and 1 Cu at 1.94 Å, and 2 Cu atoms have moved 0.7 to 0.8 Å towards the defect's site.", "These energies put the crystal 73 meV per atom above its competing phases of other formulas, so it is taken as level with them, which narrows the chemical potentials' range or fixes them.", "Where a closed shell's last filled and first empty orbitals lay close in energy and were at least partly localised, our DFT code relaxed it in r²SCAN both without spin and as a triplet. For the charge of +1, where they lay 0.16 eV apart, the triplet puts a hole into the valence band, and so isn't counted as a state of the defect; its total energy is 0.07 eV lower than the closed shell's. With the true, wider gap the defect might hold such a triplet, so the spin at +1 is unsure in r²SCAN. No state with opposed spins and no net moment was sought.", "The following capture's numbers are only for information, and aren't settled, since the energy of one of its two charges isn't. At a charge of −1 the defect can capture a hole from the valence-band top, which frees 1.12 eV. The energy that the atoms then give to phonons is uncertain, since before they move the captured carrier may lie partly in a band, so it isn't given, and nor is what follows from it. Any error in HSE06's gap passes into these energies. The hole is taken from its band's edge, though by this method it first traps itself in this crystal, by 0.27 eV, which would lower the zero-phonon line by as much.", "This method gives each carrier all of its band edge's move from r²SCAN to HSE06, or none of it, though a carrier may really take a part. Carriers that several atoms near the defect share are given none, which may leave the calculated state too low at a charge of +1 and 0. So the energy at a charge of +1 or 0 turns on that, and isn't settled. That leaves the list of stable charges and the levels (+1/0) and (0/−1) unsettled.", "N₂ and O₂ are taken as no richer than at 1000 K and 1 bar, and all else is at 0 K. No growth is in equilibrium with so unstable a crystal. Its own atoms' chemical potentials are on average 0.07 eV higher than those that are used, and one element's may be many times that, which would shift the formation energies, but not the levels.", "With two or more holes, this defect may have a lower structure than the search found, since the atoms around it can then bond or move in more ways than were tried. So the values that this is likeliest to change aren't given, and the others are for the structures that were found.", "The remaining notes are on the crystal's structure and ground state.", "The crystal's relaxation began in space group Pc with 20 atoms in the primitive cell, and ended within 0.03 Å of the higher symmetry of space group P2_1/c.", "Another structure of this formula, a measured one (COD 1530352) in space group C2/m, lies 41 meV per atom below the crystal."]}, "run_times": {"this_property": ["Our DFT code, r²SCAN single point (20 atoms, 48 k-points): 16 s on 4 vCPUs (Intel Xeon).", "Our DFT code, r²SCAN single point (20 atoms, 168 k-points): 8 s on 16 vCPUs (AMD EPYC).", "Our DFT code, HSE06 single point with band energies (20 atoms, 72 k-points, bands at 4 k-points): 2.9 min on 16 vCPUs (Intel Xeon).", "Our DFT code, r²SCAN single point with band energies (20 atoms, 80 k-points, bands at 4 k-points): 19 s on 4 vCPUs (Intel Xeon).", "Our DFT code, r²SCAN DFPT Γ-point phonons, permittivity and Born charges with their ground state (20 atoms, 96 k-points, further k-points of its own for the field's response): 1.9 min on 16 vCPUs (AMD EPYC).", "pydefect, finite-size charge corrections, 22 runs: 2 to 4 s each on 4 vCPUs, summing to 65 s.", "Our DFT code, r²SCAN relaxation of a supercell's atoms, to compare its spins, 2 runs (80 atoms, 1 k-point): 5.0 min (3 steps) and 17 min (spin-polarised, 6 steps) on 4 vCPUs (Intel Xeon).", "Our DFT code, r²SCAN single point, 5 runs (80 atoms, 1 k-point): from 48 s (charged cell) to 1.8 min (spin-polarised) on 4 vCPUs (Intel Xeon), summing to 5.6 min.", "Our DFT code, r²SCAN single point with band energies (20 atoms, 80 k-points, bands at 14 k-points): 36 s on 4 vCPUs (Intel Xeon).", "Its runs, timed or not, include those on the perfect crystal, and any on an element, but not those behind its hull of competing phases."]}}